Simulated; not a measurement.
{"material": "amorphous Mg₀.₇Y₀.₃O₁.₁₅ on Si", "family": "amorphous insulators on silicon, germanium and other cubic channels", "design": {"channel": "Si", "host": "Mg", "guest": "Y", "share": 0.3, "nitrogen": 0}, "what": "one periodic stack of amorphous Mg₀.₇Y₀.₃O₁.₁₅ and Si(001), with two interfaces", "formula": "Mg42Y18O85Si88", "method": "A stack is periodic, with two abrupt interfaces on Si(001), and has no native oxide, interlayer, hydrogen or fixed charge. The insulator has just enough extra anions to take the electrons of the faces' cut bonds. The insulator was melted and quenched between the faces by the learned potential PET-MAD, with every mass set to 25 u, under restraints that keep the channel whole, its back bonds free of anions, the anions apart and the film unpolarised. Then r²SCAN relaxed it for up to about eight steps at one k-point, with the channel's inner planes held, and lined up the two sides by the potentials at their atoms. The insulator's edges are medians over 6 cells of the glass alone, which PET-MAD quenched and r²SCAN relaxed. They are from PBE0 with 1/ε∞ of exact exchange, in one snapshot of PET-MAD's zero-point and 300 K vibrations. The channel's edges are HSE06's at r²SCAN's lattice, with the valence edge raised as spin–orbit coupling raises r²SCAN's. The code is our DFT code, but for the channel's lattice and spin–orbit shift and the glass's ε∞, which are VASP's.", "check_against_measurements": {"summary": "This method failed its check, against internal photoemission from one group on 12 channels and photoemission from seven groups on silicon. Between channels, a change in the insulator's conduction edge over the channel's valence edge was 0.68 eV off (root mean square), where 0.5 was allowed and predicting no change gives 0.70. A change of insulator was 0.69 eV off for electrons, against 0.64, and 0.87 for holes, against 0.92. Without silica, both were about twice as far off as predicting no change. Against internal photoemission, the conduction edges of insulators other than silica lay 0.5 eV too low on silicon, on average, and 0.5 eV too high on germanium. Barriers for holes were 0.7 eV too high on average, and Al₂O₃'s and HfO₂'s on silicon 0.9 to 2.3 eV too high. Nine of the alloy channels weren't compared, SiGe among them. The channel's gap, which the barrier for electrons subtracts, is unchecked, as are the density, the permittivity and the bonds.", "properties": {}}, "caveats": ["The potential feels no long-range field, and it sets where the ions near the interface end up, and so the interface's dipole. Melting eight pairs again in r²SCAN moved their mean barriers by up to 0.7 eV, and the standard errors leave that out.", "A stack has a gap if r²SCAN gives it over 0.3 eV at its one k-point. The others are averaged in, and the mean is unsound if they are the majority.", "By our own rule, a cell is partly crystallised if its cations' strongest Bragg peak is over half a perfect crystal's. Glassy ones have 0.15 to 0.4 of it, and some lie between.", "The hybrid's gaps of these glasses can miss those of real films by about 2 eV either way. Silica's is 9.9 eV against a measured 8.9 (Afanas'ev and Stesmans, 2000)."], "against_photoemission": "This very pair wasn't compared. In the check's MgO on Si, the insulator's conduction edge over the channel's valence edge is 0.80 eV below one group's measured value, and the barrier for holes is 0.31 eV above what follows from that group's gap of the insulator. This design may miss by another amount.", "this_stack": {"electron_barrier_ev": 1.296, "hole_barrier_ev": 3.259, "r2scan_gap_at_one_k_point_ev": 1.278}, "mean_of_all_stacks": {"electron_barrier_ev": 1.595, "hole_barrier_ev": 2.962, "percent_with_a_gap": 100.0}, "partly_crystallised": false, "strongest_bragg_peak_of_the_cations": 0.19, "mean_atom_of_the_channel_faces": {"bonds_to_insulator_anions": 2.062, "bonds_to_insulator_cations": 0.125, "bonds_along_the_face": 0.0, "share_with_under_four_bonds": 0.0}, "largest_force_left_ev_angstrom": 0.048, "quench_ps": 14.1, "structure_from_learned_potential": {"lattice_angstrom": [[10.88, 0.0, 0.0], [0.0, 10.88, 0.0], [0.0, 0.0, 31.544]], "sites_fractional": [["Si", 0.0236, 0.0167, 0.4283], ["Si", 0.2291, 0.2353, 0.4376], ["Si", 0.0112, 0.5209, 0.4338], ["Si", 0.2382, 0.7097, 0.4329], ["Si", 0.5239, 0.0192, 0.4262], ["Si", 0.7359, 0.2314, 0.4336], ["Si", 0.5271, 0.5167, 0.4278], ["Si", 0.7383, 0.7266, 0.433], ["Si", 0.1225, 0.3752, 0.3924], ["Si", 0.374, 0.1337, 0.3904], ["Si", 0.1354, 0.8678, 0.3908], ["Si", 0.3771, 0.616, 0.3863], ["Si", 0.6334, 0.3715, 0.3877], ["Si", 0.8789, 0.1274, 0.389], ["Si", 0.6324, 0.8713, 0.3885], ["Si", 0.8777, 0.6258, 0.3876], ["Si", 0.0012, 0.2537, 0.346], ["Si", 0.2535, 0.0003, 0.3466], ["Si", 0.0025, 0.7534, 0.3457], ["Si", 0.2476, 0.4936, 0.3454], ["Si", 0.4998, 0.2529, 0.3454], ["Si", 0.7533, 0.0006, 0.3454], ["Si", 0.4997, 0.7507, 0.3453], ["Si", 0.7542, 0.4997, 0.3446], ["Si", 0.125, 0.125, 0.3018], ["Si", 0.375, 0.375, 0.3018], ["Si", 0.125, 0.625, 0.3018], ["Si", 0.375, 0.875, 0.3018], ["Si", 0.625, 0.125, 0.3018], ["Si", 0.875, 0.375, 0.3018], ["Si", 0.625, 0.625, 0.3018], ["Si", 0.875, 0.875, 0.3018], ["Si", 0.0, 0.0, 0.2587], ["Si", 0.25, 0.25, 0.2587], ["Si", 0.0, 0.5, 0.2587], ["Si", 0.25, 0.75, 0.2587], ["Si", 0.5, 0.0, 0.2587], ["Si", 0.75, 0.25, 0.2587], ["Si", 0.5, 0.5, 0.2587], ["Si", 0.75, 0.75, 0.2587], ["Si", 0.125, 0.375, 0.2156], ["Si", 0.375, 0.125, 0.2156], ["Si", 0.125, 0.875, 0.2156], ["Si", 0.375, 0.625, 0.2156], ["Si", 0.625, 0.375, 0.2156], ["Si", 0.875, 0.125, 0.2156], ["Si", 0.625, 0.875, 0.2156], ["Si", 0.875, 0.625, 0.2156], ["Si", 0.0, 0.25, 0.1724], ["Si", 0.25, 0.0, 0.1724], ["Si", 0.0, 0.75, 0.1724], ["Si", 0.25, 0.5, 0.1724], ["Si", 0.5, 0.25, 0.1724], ["Si", 0.75, 0.0, 0.1724], ["Si", 0.5, 0.75, 0.1724], ["Si", 0.75, 0.5, 0.1724], ["Si", 0.125, 0.125, 0.1293], ["Si", 0.375, 0.375, 0.1293], ["Si", 0.125, 0.625, 0.1293], ["Si", 0.375, 0.875, 0.1293], ["Si", 0.625, 0.125, 0.1293], ["Si", 0.875, 0.375, 0.1293], ["Si", 0.625, 0.625, 0.1293], ["Si", 0.875, 0.875, 0.1293], ["Si", 0.9989, 0.0018, 0.0844], ["Si", 0.2454, 0.2526, 0.0837], ["Si", 0.9958, 0.5033, 0.0887], ["Si", 0.2551, 0.7477, 0.087], ["Si", 0.498, 0.0031, 0.0838], ["Si", 0.7526, 0.2496, 0.0837], ["Si", 0.5009, 0.4969, 0.0845], ["Si", 0.7421, 0.7641, 0.0871], ["Si", 0.1074, 0.3786, 0.0432], ["Si", 0.3738, 0.1304, 0.0389], ["Si", 0.1442, 0.8856, 0.0452], ["Si", 0.3719, 0.6208, 0.0413], ["Si", 0.6344, 0.3816, 0.0393], ["Si", 0.8729, 0.1215, 0.0378], ["Si", 0.6233, 0.8813, 0.0378], ["Si", 0.8784, 0.6429, 0.0505], ["Si", 0.9931, 0.2523, 0.9948], ["Si", 0.2869, 0.9687, 0.9951], ["Si", 0.0235, 0.7499, 0.0098], ["Si", 0.2105, 0.5225, 0.0013], ["Si", 0.5133, 0.2467, 0.9968], ["Si", 0.7168, 0.0359, 0.9905], ["Si", 0.5034, 0.739, 0.9979], ["Si", 0.7446, 0.5473, 0.0045], ["O", 0.8295, 0.7422, 0.8958], ["O", 0.4432, 0.3093, 0.9561], ["Y", 0.7023, 0.5651, 0.7704], ["Mg", 0.6061, 0.3663, 0.5077], ["O", 0.2298, 0.0815, 0.7168], ["Mg", 0.3594, 0.8864, 0.5064], ["O", 0.921, 0.1658, 0.6711], ["Mg", 0.7357, 0.8618, 0.592], ["O", 0.0651, 0.8583, 0.6898], ["O", 0.3896, 0.5929, 0.6496], ["Mg", 0.3659, 0.0033, 0.8353], ["O", 0.478, 0.4574, 0.4719], ["Mg", 0.679, 0.8039, 0.6819], ["Y", 0.4539, 0.6177, 0.5215], ["O", 0.9838, 0.0256, 0.7513], ["O", 0.8061, 0.7572, 0.4781], ["O", 0.9734, 0.9753, 0.4743], ["Mg", 0.0532, 0.0471, 0.6902], ["O", 0.4804, 0.0635, 0.8778], ["O", 0.1103, 0.2016, 0.9666], ["O", 0.1341, 0.0604, 0.6318], ["O", 0.5912, 0.8117, 0.8733], ["O", 0.1073, 0.632, 0.9888], ["O", 0.3162, 0.5297, 0.5637], ["Mg", 0.503, 0.7783, 0.8178], ["Mg", 0.2627, 0.2786, 0.9453], ["Mg", 0.1052, 0.1601, 0.7607], ["Mg", 0.4895, 0.1479, 0.6687], ["Mg", 0.9115, 0.3198, 0.7027], ["Mg", 0.3432, 0.226, 0.7338], ["O", 0.6632, 0.1929, 0.8049], ["Y", 0.411, 0.413, 0.6166], ["Y", 0.4124, 0.6293, 0.7251], ["Y", 0.8442, 0.2983, 0.8075], ["O", 0.3832, 0.6571, 0.7953], ["Y", 0.8285, 0.5931, 0.5262], ["O", 0.6299, 0.6371, 0.9918], ["Mg", 0.569, 0.621, 0.6403], ["Mg", 0.9617, 0.6134, 0.8055], ["Y", 0.9847, 0.9867, 0.8203], ["O", 0.76, 0.2889, 0.4806], ["O", 0.822, 0.5402, 0.9604], ["O", 0.3376, 0.516, 0.8678], ["O", 0.3481, 0.2925, 0.6728], ["O", 0.0395, 0.2204, 0.538], ["Y", 0.4402, 0.5084, 0.9256], ["Y", 0.6747, 0.0947, 0.8736], ["O", 0.0144, 0.9959, 0.8908], ["O", 0.22, 0.0559, 0.8045], ["O", 0.9662, 0.469, 0.5589], ["Mg", 0.1852, 0.4021, 0.6819], ["Mg", 0.397, 0.4734, 0.8097], ["O", 0.8953, 0.2881, 0.9576], ["Mg", 0.8874, 0.8982, 0.9226], ["Mg", 0.8924, 0.3187, 0.5255], ["Mg", 0.9193, 0.8663, 0.5181], ["O", 0.125, 0.5438, 0.8161], ["O", 0.8215, 0.4921, 0.8242], ["O", 0.0795, 0.3233, 0.7287], ["O", 0.3961, 0.0308, 0.6326], ["Mg", 0.0982, 0.0707, 0.5106], ["O", 0.1287, 0.1196, 0.446], ["Mg", 0.6597, 0.6868, 0.9151], ["Mg", 0.268, 0.9349, 0.6651], ["O", 0.4552, 0.9349, 0.7873], ["Mg", 0.3667, 0.1816, 0.5272], ["O", 0.5449, 0.2104, 0.5315], ["O", 0.4797, 0.9732, 0.4729], ["O", 0.3161, 0.2668, 0.5777], ["O", 0.1329, 0.3552, 0.6237], ["Y", 0.012, 0.2107, 0.9018], ["Mg", 0.1608, 0.4616, 0.8733], ["Mg", 0.2666, 0.6594, 0.6074], ["O", 0.2703, 0.0264, 0.5287], ["O", 0.8467, 0.9735, 0.6219], ["O", 0.3156, 0.8522, 0.8648], ["O", 0.8897, 0.6208, 0.7443], ["O", 0.6462, 0.1832, 0.643], ["O", 0.1291, 0.7082, 0.8884], ["Mg", 0.2504, 0.1943, 0.6302], ["O", 0.0949, 0.625, 0.6372], ["Mg", 0.6483, 0.1533, 0.5816], ["Mg", 0.166, 0.7013, 0.6905], ["O", 0.8145, 0.2387, 0.876], ["Y", 0.7949, 0.4178, 0.9059], ["Mg", 0.4872, 0.9043, 0.5965], ["O", 0.2538, 0.9816, 0.9446], ["Mg", 0.6047, 0.0573, 0.5065], ["O", 0.5976, 0.4552, 0.6199], ["O", 0.9383, 0.4775, 0.4757], ["O", 0.2652, 0.2782, 0.4854], ["Mg", 0.2015, 0.9671, 0.5817], ["Mg", 0.2145, 0.2233, 0.8303], ["Mg", 0.7625, 0.802, 0.8396], ["O", 0.8632, 0.7571, 0.5647], ["O", 0.7509, 0.9977, 0.9411], ["O", 0.6424, 0.5321, 0.5316], ["O", 0.8661, 0.4374, 0.6573], ["O", 0.0302, 0.9579, 0.5587], ["O", 0.9416, 0.7966, 0.805], ["O", 0.7754, 0.3549, 0.744], ["O", 0.3178, 0.7385, 0.4753], ["Mg", 0.2527, 0.6773, 0.8427], ["Mg", 0.1609, 0.8824, 0.9023], ["O", 0.4818, 0.7077, 0.9446], ["Mg", 0.8235, 0.5847, 0.6873], ["O", 0.6212, 0.5138, 0.9005], ["O", 0.9742, 0.8107, 0.966], ["O", 0.403, 0.8713, 0.9893], ["O", 0.7284, 0.9485, 0.714], ["Mg", 0.2996, 0.947, 0.7537], ["O", 0.6646, 0.7546, 0.789], ["Y", 0.9075, 0.8301, 0.7334], ["Y", 0.6307, 0.0139, 0.7708], ["O", 0.4276, 0.7904, 0.5529], ["O", 0.2474, 0.464, 0.9553], ["O", 0.6109, 0.1414, 0.9789], ["O", 0.8465, 0.7495, 0.6675], ["O", 0.6016, 0.7958, 0.6271], ["O", 0.2261, 0.5448, 0.7189], ["O", 0.6303, 0.6345, 0.701], ["O", 0.1237, 0.618, 0.4472], ["Mg", 0.1604, 0.4471, 0.7664], ["O", 0.9935, 0.4485, 0.8962], ["O", 0.8004, 0.2519, 0.5764], ["O", 0.5257, 0.4586, 0.7659], ["Y", 0.4449, 0.8946, 0.9149], ["O", 0.6373, 0.1146, 0.4447], ["O", 0.29, 0.3261, 0.7857], ["O", 0.7765, 0.9829, 0.829], ["Mg", 0.0001, 0.4811, 0.6195], ["Mg", 0.7711, 0.0698, 0.6686], ["Y", 0.1646, 0.3774, 0.5498], ["Y", 0.9965, 0.8124, 0.6221], ["Y", 0.9601, 0.1304, 0.5997], ["O", 0.1991, 0.2812, 0.8867], ["O", 0.5138, 0.1586, 0.7308], ["O", 0.6344, 0.9825, 0.5611], ["O", 0.0265, 0.2077, 0.8197], ["Mg", 0.6048, 0.2977, 0.756], ["O", 0.622, 0.6304, 0.4433], ["Mg", 0.7352, 0.3459, 0.6274], ["O", 0.217, 0.826, 0.6165], ["O", 0.3132, 0.8081, 0.7109], ["Y", 0.9862, 0.6342, 0.9246]]}, "structure_after_r2scan": {"lattice_angstrom": [[10.88, 0.0, 0.0], [0.0, 10.88, 0.0], [0.0, 0.0, 31.544]], "sites_fractional": [["Si", 0.0205, 0.012, 0.4286], ["Si", 0.2244, 0.2304, 0.4377], ["Si", 0.0097, 0.5213, 0.4326], ["Si", 0.237, 0.7079, 0.4322], ["Si", 0.5186, 0.0155, 0.4265], ["Si", 0.7324, 0.2267, 0.4334], ["Si", 0.5246, 0.5123, 0.4267], ["Si", 0.7327, 0.7242, 0.4327], ["Si", 0.1208, 0.3729, 0.3926], ["Si", 0.3713, 0.1319, 0.3907], ["Si", 0.1341, 0.8664, 0.3907], ["Si", 0.3755, 0.6143, 0.3858], ["Si", 0.633, 0.3686, 0.3874], ["Si", 0.8772, 0.1244, 0.3893], ["Si", 0.6284, 0.8698, 0.3886], ["Si", 0.8749, 0.6261, 0.3875], ["Si", 0.9998, 0.2517, 0.3459], ["Si", 0.2518, 0.9991, 0.3463], ["Si", 0.0011, 0.7523, 0.3454], ["Si", 0.2457, 0.4918, 0.3451], ["Si", 0.4982, 0.2508, 0.3452], ["Si", 0.7511, 0.9988, 0.3454], ["Si", 0.4984, 0.7489, 0.3449], ["Si", 0.7533, 0.4989, 0.3444], ["Si", 0.125, 0.125, 0.3018], ["Si", 0.375, 0.375, 0.3018], ["Si", 0.125, 0.625, 0.3018], ["Si", 0.375, 0.875, 0.3018], ["Si", 0.625, 0.125, 0.3018], ["Si", 0.875, 0.375, 0.3018], ["Si", 0.625, 0.625, 0.3018], ["Si", 0.875, 0.875, 0.3018], ["Si", 0.0, 0.0, 0.2587], ["Si", 0.25, 0.25, 0.2587], ["Si", 0.0, 0.5, 0.2587], ["Si", 0.25, 0.75, 0.2587], ["Si", 0.5, 0.0, 0.2587], ["Si", 0.75, 0.25, 0.2587], ["Si", 0.5, 0.5, 0.2587], ["Si", 0.75, 0.75, 0.2587], ["Si", 0.125, 0.375, 0.2156], ["Si", 0.375, 0.125, 0.2156], ["Si", 0.125, 0.875, 0.2156], ["Si", 0.375, 0.625, 0.2156], ["Si", 0.625, 0.375, 0.2156], ["Si", 0.875, 0.125, 0.2156], ["Si", 0.625, 0.875, 0.2156], ["Si", 0.875, 0.625, 0.2156], ["Si", 0.0, 0.25, 0.1724], ["Si", 0.25, 0.0, 0.1724], ["Si", 0.0, 0.75, 0.1724], ["Si", 0.25, 0.5, 0.1724], ["Si", 0.5, 0.25, 0.1724], ["Si", 0.75, 0.0, 0.1724], ["Si", 0.5, 0.75, 0.1724], ["Si", 0.75, 0.5, 0.1724], ["Si", 0.125, 0.125, 0.1293], ["Si", 0.375, 0.375, 0.1293], ["Si", 0.125, 0.625, 0.1293], ["Si", 0.375, 0.875, 0.1293], ["Si", 0.625, 0.125, 0.1293], ["Si", 0.875, 0.375, 0.1293], ["Si", 0.625, 0.625, 0.1293], ["Si", 0.875, 0.875, 0.1293], ["Si", 0.9978, 0.002, 0.0849], ["Si", 0.2435, 0.2525, 0.0841], ["Si", 0.9953, 0.5033, 0.0888], ["Si", 0.2547, 0.7471, 0.0873], ["Si", 0.4971, 0.0028, 0.0843], ["Si", 0.7515, 0.2499, 0.0837], ["Si", 0.5003, 0.4967, 0.085], ["Si", 0.7429, 0.7627, 0.0872], ["Si", 0.1033, 0.3751, 0.0435], ["Si", 0.3703, 0.1287, 0.0397], ["Si", 0.141, 0.8836, 0.0459], ["Si", 0.3698, 0.6175, 0.042], ["Si", 0.6313, 0.3816, 0.0393], ["Si", 0.8694, 0.1183, 0.0381], ["Si", 0.62, 0.8781, 0.039], ["Si", 0.8759, 0.6394, 0.0499], ["Si", 0.9882, 0.2482, 0.9952], ["Si", 0.2849, 0.9654, 0.9965], ["Si", 0.0222, 0.747, 0.0101], ["Si", 0.2078, 0.518, 0.0027], ["Si", 0.51, 0.244, 0.9979], ["Si", 0.7115, 0.0305, 0.992], ["Si", 0.4998, 0.7363, 0.9989], ["Si", 0.7412, 0.5451, 0.0035], ["O", 0.8236, 0.732, 0.897], ["O", 0.4389, 0.3044, 0.957], ["Y", 0.6952, 0.5546, 0.7645], ["Mg", 0.5987, 0.3572, 0.5072], ["O", 0.218, 0.0734, 0.7178], ["Mg", 0.3532, 0.8808, 0.5072], ["O", 0.9093, 0.1534, 0.6709], ["Mg", 0.7215, 0.8512, 0.5913], ["O", 0.0518, 0.854, 0.6897], ["O", 0.3726, 0.5959, 0.647], ["Mg", 0.3573, 0.9913, 0.8361], ["O", 0.4735, 0.451, 0.4706], ["Mg", 0.6624, 0.7948, 0.6842], ["Y", 0.4521, 0.6083, 0.518], ["O", 0.9722, 0.0194, 0.7529], ["O", 0.7973, 0.7545, 0.4785], ["O", 0.97, 0.9674, 0.4745], ["Mg", 0.0409, 0.0401, 0.6916], ["O", 0.4724, 0.0566, 0.8777], ["O", 0.1056, 0.1961, 0.9675], ["O", 0.1242, 0.0511, 0.6321], ["O", 0.5842, 0.8045, 0.8745], ["O", 0.1071, 0.6294, 0.9899], ["O", 0.3151, 0.5248, 0.56], ["Mg", 0.4994, 0.7651, 0.8188], ["Mg", 0.2573, 0.2722, 0.9458], ["Mg", 0.0948, 0.153, 0.7618], ["Mg", 0.4767, 0.1392, 0.6699], ["Mg", 0.8957, 0.3056, 0.7032], ["Mg", 0.3315, 0.2182, 0.7342], ["O", 0.6517, 0.1826, 0.8068], ["Y", 0.3916, 0.4116, 0.6173], ["Y", 0.3956, 0.6287, 0.7276], ["Y", 0.8352, 0.2882, 0.8076], ["O", 0.3724, 0.6501, 0.7971], ["Y", 0.8225, 0.5845, 0.5246], ["O", 0.6337, 0.6436, 0.9897], ["Mg", 0.5574, 0.6124, 0.644], ["Mg", 0.9527, 0.604, 0.8065], ["Y", 0.9774, 0.9775, 0.8218], ["O", 0.7555, 0.2825, 0.481], ["O", 0.8175, 0.5279, 0.9598], ["O", 0.3291, 0.5083, 0.8686], ["O", 0.3361, 0.2818, 0.6728], ["O", 0.0321, 0.2109, 0.5393], ["Y", 0.4313, 0.5038, 0.9263], ["Y", 0.6666, 0.0882, 0.874], ["O", 0.0066, 0.9894, 0.892], ["O", 0.211, 0.0455, 0.8056], ["O", 0.9559, 0.4583, 0.5575], ["Mg", 0.171, 0.3889, 0.682], ["Mg", 0.3877, 0.4659, 0.8106], ["O", 0.8898, 0.2808, 0.9578], ["Mg", 0.8795, 0.8902, 0.9234], ["Mg", 0.8832, 0.3068, 0.5275], ["Mg", 0.9102, 0.8585, 0.5179], ["O", 0.1172, 0.5349, 0.816], ["O", 0.8114, 0.4812, 0.8241], ["O", 0.0646, 0.314, 0.7288], ["O", 0.3814, 0.0213, 0.6333], ["Mg", 0.0914, 0.062, 0.5118], ["O", 0.1246, 0.115, 0.447], ["Mg", 0.6528, 0.682, 0.9168], ["Mg", 0.2495, 0.93, 0.6672], ["O", 0.4461, 0.9217, 0.7883], ["Mg", 0.3594, 0.1724, 0.5276], ["O", 0.5376, 0.2029, 0.5315], ["O", 0.474, 0.9677, 0.4733], ["O", 0.3087, 0.2607, 0.577], ["O", 0.1302, 0.3547, 0.6222], ["Y", 0.0035, 0.2054, 0.9026], ["Mg", 0.1534, 0.452, 0.8723], ["Mg", 0.3023, 0.6791, 0.5969], ["O", 0.2622, 0.0162, 0.5312], ["O", 0.8308, 0.9636, 0.6212], ["O", 0.3068, 0.8443, 0.8671], ["O", 0.891, 0.6103, 0.7449], ["O", 0.6329, 0.1719, 0.6437], ["O", 0.1199, 0.7014, 0.8891], ["Mg", 0.2448, 0.1818, 0.6286], ["O", 0.0355, 0.611, 0.6473], ["Mg", 0.6367, 0.1453, 0.5823], ["Mg", 0.1674, 0.6922, 0.6814], ["O", 0.8063, 0.2329, 0.8764], ["Y", 0.7868, 0.4175, 0.9019], ["Mg", 0.4788, 0.901, 0.5977], ["O", 0.2484, 0.9736, 0.9463], ["Mg", 0.5998, 0.0522, 0.5062], ["O", 0.5799, 0.4461, 0.6227], ["O", 0.9362, 0.4794, 0.4745], ["O", 0.2589, 0.2719, 0.486], ["Mg", 0.1881, 0.9492, 0.5833], ["Mg", 0.2055, 0.2138, 0.8309], ["Mg", 0.7562, 0.7913, 0.8405], ["O", 0.8509, 0.7476, 0.5645], ["O", 0.7422, 0.9884, 0.9427], ["O", 0.636, 0.5226, 0.5312], ["O", 0.8546, 0.4231, 0.658], ["O", 0.0199, 0.9475, 0.559], ["O", 0.9349, 0.7882, 0.8061], ["O", 0.7627, 0.3385, 0.7446], ["O", 0.316, 0.7337, 0.4753], ["Mg", 0.2441, 0.6705, 0.844], ["Mg", 0.1523, 0.8747, 0.9046], ["O", 0.4707, 0.7027, 0.9463], ["Mg", 0.8885, 0.5825, 0.684], ["O", 0.6117, 0.5103, 0.9015], ["O", 0.9733, 0.8061, 0.966], ["O", 0.4051, 0.8729, 0.991], ["O", 0.7149, 0.9423, 0.7153], ["Mg", 0.2895, 0.9393, 0.7547], ["O", 0.6612, 0.7386, 0.7903], ["Y", 0.8971, 0.8237, 0.7351], ["Y", 0.6195, 0.0054, 0.7722], ["O", 0.4057, 0.78, 0.5567], ["O", 0.2422, 0.4581, 0.9568], ["O", 0.6073, 0.1376, 0.981], ["O", 0.8279, 0.7442, 0.6712], ["O", 0.5898, 0.7875, 0.6276], ["O", 0.2152, 0.5347, 0.7166], ["O", 0.5909, 0.6402, 0.7052], ["O", 0.1215, 0.6184, 0.4467], ["Mg", 0.1483, 0.4413, 0.7655], ["O", 0.9878, 0.4416, 0.8958], ["O", 0.7896, 0.2417, 0.5777], ["O", 0.5179, 0.4479, 0.7682], ["Y", 0.4383, 0.8892, 0.9158], ["O", 0.6326, 0.1108, 0.4451], ["O", 0.2768, 0.3169, 0.7855], ["O", 0.7691, 0.9734, 0.8304], ["Mg", 0.9855, 0.462, 0.6177], ["Mg", 0.7581, 0.0585, 0.6689], ["Y", 0.1583, 0.3695, 0.5482], ["Y", 0.9747, 0.8017, 0.6245], ["Y", 0.9484, 0.1174, 0.6001], ["O", 0.1929, 0.2733, 0.8873], ["O", 0.5004, 0.1481, 0.7322], ["O", 0.619, 0.9739, 0.5611], ["O", 0.0185, 0.1998, 0.821], ["Mg", 0.5918, 0.2865, 0.7584], ["O", 0.6172, 0.6266, 0.444], ["Mg", 0.7194, 0.3384, 0.629], ["O", 0.1958, 0.8037, 0.62], ["O", 0.2994, 0.8042, 0.7114], ["Y", 0.9818, 0.6248, 0.9261]]}, "definitions": "The barrier for holes is the channel's valence edge less the insulator's, and that for electrons is the insulator's conduction edge less the channel's. By our own rule, the glass's valence edge passes over one filled level for every 20 anions, which in oxides usually puts it 0.2 to 0.7 eV under the highest, and with nitrogen can put it further. Its conduction edge passes over up to as many empty levels that are spread over fewer than ten atoms.", "run_times": ["r²SCAN and HSE06 on the channel's crystal in our DFT code (8 atoms): 26 s on 16 vCPUs (Intel Xeon).", "melt, quench and vibrations of the glass with PET-MAD, 6 runs (116 atoms): 1,567 to 2,259 s each on 4 vCPUs (AMD EPYC).", "r²SCAN relaxation of the glass in our DFT code, 6 runs (116 atoms): 139 to 597 s each on 16 vCPUs (AMD EPYC, Intel Xeon).", "levels of the glass in our DFT code, once with HSE06 and twice with dielectric-dependent PBE0, 6 runs (116 atoms): 293 to 658 s each on 16 vCPUs (AMD EPYC, Intel Xeon).", "melt and quench of the insulator on the channel with PET-MAD, 10 runs (233 atoms): 1,091 to 3,109 s each on 16 vCPUs (AMD EPYC, Intel Xeon).", "r²SCAN relaxation of the stack in our DFT code, 10 runs (233 atoms): 112 to 345 s each on 16 vCPUs (AMD EPYC, Intel Xeon)."]}